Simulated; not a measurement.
{"formula": "ZrMnPt6", "space_group": "P4/mmm", "property": "Bader charges", "method": {"name": "r²SCAN, with Bader's analysis of the density", "program": "our DFT code", "known_error": "In our tests on over 100 crystals, our DFT code's and VASP's mean charges of an element differed by 0.01 e in the median, and by about 0.3 e at most, in perchlorates, where our DFT code's match a calculation with all the electrons."}, "notes": ["Sites are numbered by element in the order of the structure's list, and are given only where an element's atoms differ by 0.05 e or more.", "A Bader charge is not an oxidation state: in a salt it's usually smaller, and in an alloy it also counts how the atoms share the space.", "Our own script averages the atoms' charges, and gives any maximum of the density on a bond between two like atoms of a non-metal or metalloid to those atoms.", "Electrons between the atoms, as in an electride, count as an atom's unless the density has a maximum there.", "The values leave out spin–orbit coupling.", "The remaining notes are on the crystal's structure and ground state.", "r²SCAN can give a metal moments that are too large, or that the real one lacks, and can choose the wrong order."], "structure": {"cell": {"a": 3.977, "c": 7.909}, "sites": [["Zr", "1a", 0, 0, 0], ["Mn", "1b", 0, 0, 0.5], ["Pt", "1c", 0.5, 0.5, 0], ["Pt", "1d", 0.5, 0.5, 0.5], ["Pt", "4i", 0, 0.5, 0.2539]], "relaxed_in": "r²SCAN", "starting_structure": "a calculated one from the Alexandria database"}, "values": {"mean_charges_e": {"Zr": 1.95, "Mn": 1.11, "Pt": -0.51}, "charges_of_unlike_sites_e": {"Pt1": -0.62, "Pt2": -0.39, "Pt3": -0.51}, "mean_basin_volumes_Å3": {"Zr": 11.2, "Mn": 9.9, "Pt": 17.3}}, "ground_state": {"method": "r²SCAN", "program": "our DFT code", "energy_above_hull_meV_per_atom": 0, "magnetic_order": "ferromagnetic"}, "run_times": {"this_property": ["Our DFT code, r²SCAN single point with Bader charges (8 atoms, 784 k-points, spin-polarised): 73 s on 4 vCPUs (AMD EPYC)."]}}